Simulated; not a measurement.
{"material": "amorphous Hf₅₀Mg₅₀ oxide", "family": "amorphous high-κ oxides", "design": {"base": "Hf", "second": "Mg", "second_percent": 50, "third": null, "third_percent": 0, "fourth": null, "fourth_percent": 0, "nitrogen": 0}, "nominal_atomic_percent": {"Hf": 20.0, "Mg": 20.0, "O": 60.0}, "method": "One cell of this glass, which learned potentials quenched from the melt and DFT then relaxed. One cell's values scatter about the glass's. Springs kept the hot anions from pairing. So fast a quench leaves more disorder than a real glass has, and the composition may really crystallise or unmix. VASP then calculated the cells in r²SCAN+rVV10 at one k-point, without spin. A cell counts as relaxed if no force is over 0.15 eV/Å. A learned potential proposes how the ions follow a strain or a field, and directions in which it slides are pinned. That can leave one cell's modulus a fifth too high. The moduli are Voigt's averages, an upper bound. Neighbours are counted within 1.32 times the cation's usual distance to its three nearest anions, and their means are over the cations. The mean bond length averages each kind of bond's median. The formation energy is from the elements' crystals and molecules, whose runs had their own cutoff and k-meshes, with no correction. The electrons' responses are plain r²SCAN's. The spectrum is of independent electrons on a finer mesh, with the empty bands raised by HSE06's shift. Tauc's line is fitted where α is 30,000 to 200,000 per cm, and no gap is given where it ends well below the cells' lowest transitions. The index is at 633 nm, from ε∞ in a finite field, with that spectrum's dispersion.", "check_against_measurements": {"summary": "Against measurements on dense films and bulk glasses of oxides and oxynitrides, this method's mean error, and its root-mean-square error in a change, were: density 1% low and 5% (45 cases); Young's modulus 18% low and 21% (29 cases); index 1% high and 3% (34 cases); dielectric constant κ 3% low and 37% (76 cases); Tauc gap 13% low and 23% (31 cases, and 1 with no value). Over amorphous materials of all sorts, they were 1% high and 2% for 50 bond lengths, and 1% high and 13% for 53 coordination numbers. No formation energy or thermal conductivity was compared.", "properties": {"density": {"bar": "met", "least_change_taken_as_resolved": "12%"}, "Young's modulus": {"bar": "missed, with an error in a change of 21% (23% among films), against a bar of 11% and 64% for predicting no change", "least_change_taken_as_resolved": "26%"}, "refractive index": {"bar": "missed, with an error in a change of 4.1% among films, against a bar of 3.5% and 19% for predicting no change", "least_change_taken_as_resolved": "7%"}, "dielectric constant κ": {"bar": "missed, with an error in a change of 37% (45% among films), against a bar of 15% and 90% for predicting no change", "least_change_taken_as_resolved": "57%"}, "Tauc gap": {"bar": "missed, with an error in a change of 23%, against a bar of 9% and 39% for predicting no change", "least_change_taken_as_resolved": "26%"}, "mean bond length": {"bar": "missed, with an error in a change of 2.7% among films, against a bar of 2% and 22% for predicting no change", "least_change_taken_as_resolved": "4%"}, "mean coordination number": {"bar": "missed, with an error in a change of 13% (15% among films), against a bar of 10% and 69% for predicting no change", "least_change_taken_as_resolved": "17%"}}}, "atoms_in_the_cell": {"Hf": 20, "Mg": 20, "O": 60}, "density_g_per_cm3": 6.981, "youngs_modulus_gpa": 155.084, "mean_coordination": 5.6, "mean_bond_length_angstrom": 2.068, "formation_energy_ev_per_atom": -3.413, "static_dielectric_constant": 14.673, "refractive_index": 1.919, "tauc_gap_ev": 5.695, "bulk_modulus_gpa": 137.834, "shear_modulus_gpa": 59.081, "electronic_dielectric_constant": 3.589, "hse06_gap_between_levels_at_gamma_ev": 5.366, "failures": [], "structure_from_the_learned_potential": {"cubic_cell_side_angstrom": 10.614, "positions_angstrom": {"Hf": [[2.034, 1.405, 1.773], [7.405, 8.473, 9.678], [4.634, 1.332, 7.225], [7.799, 0.662, 8.226], [9.758, 5.725, 8.974], [2.921, 8.991, 0.528], [2.354, 6.32, 8.431], [10.52, 8.913, 0.985], [1.886, 0.251, 8.726], [4.497, 4.089, 1.691], [9.699, 8.698, 7.098], [6.745, 9.765, 5.231], [6.789, 6.592, 6.959], [1.268, 5.843, 0.907], [6.034, 7.096, 2.303], [1.489, 1.558, 5.425], [8.976, 6.869, 4.321], [5.215, 1.021, 10.553], [9.736, 3.529, 3.034], [3.942, 6.881, 5.542]], "Mg": [[8.758, 6.168, 1.223], [5.311, 5.654, 9.523], [6.835, 3.373, 7.508], [9.12, 3.955, 5.797], [8.831, 1.38, 5.228], [2.068, 9.128, 6.164], [9.8, 1.527, 0.563], [7.042, 1.991, 2.838], [4.394, 2.092, 4.472], [7.828, 9.869, 2.282], [4.954, 10.09, 2.741], [2.447, 3.189, 9.644], [0.611, 5.87, 6.045], [0.886, 8.84, 3.725], [10.081, 2.622, 8.132], [4.644, 8.997, 7.877], [3.115, 7.029, 2.819], [3.906, 4.156, 6.775], [6.404, 4.346, 4.681], [7.622, 3.3, 10.563]], "O": [[1.153, 1.556, 10.233], [3.74, 0.252, 1.243], [8.523, 4.985, 10.305], [5.595, 2.848, 6.128], [7.679, 6.03, 2.932], [7.81, 5.446, 5.677], [2.789, 5.246, 2.031], [10.131, 5.197, 4.533], [7.476, 7.827, 0.908], [5.119, 0.257, 4.581], [7.836, 0.357, 3.946], [2.611, 7.97, 4.483], [2.508, 5.504, 6.306], [10.338, 5.1, 1.896], [3.221, 2.446, 6.103], [4.346, 8.306, 1.858], [5.846, 7.569, 8.778], [8.865, 9.606, 8.844], [10.178, 7.086, 0.046], [1.078, 4.891, 9.685], [8.414, 2.333, 6.959], [1.083, 10.348, 4.947], [3.111, 2.917, 0.871], [0.994, 1.671, 7.461], [6.082, 10.437, 7.135], [3.661, 4.733, 8.712], [5.484, 8.089, 6.091], [5.436, 5.689, 0.872], [2.784, 7.053, 10.228], [6.272, 0.524, 1.655], [3.243, 10.483, 7.027], [5.393, 3.286, 3.283], [10.578, 7.725, 5.424], [6.555, 10.261, 9.755], [0.5, 6.89, 7.857], [8.812, 1.965, 9.518], [8.44, 2.775, 1.648], [1.382, 10.043, 2.001], [8.482, 7.209, 8.205], [5.721, 2.945, 0.445], [6.704, 5.06, 8.317], [10.064, 4.474, 7.439], [1.532, 7.641, 1.823], [10.451, 2.532, 4.882], [4.766, 6.269, 3.662], [1.199, 9.436, 10.119], [3.188, 7.775, 7.312], [6.153, 1.911, 8.654], [5.236, 5.446, 6.128], [9.658, 8.2, 2.852], [9.19, 10.317, 0.98], [0.26, 2.185, 2.144], [3.784, 9.795, 9.531], [6.512, 8.764, 3.385], [2.63, 1.834, 3.624], [8.001, 8.014, 5.725], [0.748, 9.604, 7.552], [8.056, 3.153, 4.236], [8.609, 10.383, 6.435], [3.591, 1.7, 8.942]]}}, "structure_relaxed_by_dft": {"cubic_cell_side_angstrom": 10.606, "positions_angstrom": {"Hf": [[2.025, 1.405, 1.762], [7.405, 8.461, 9.666], [4.638, 1.322, 7.213], [7.805, 0.653, 8.223], [9.735, 5.733, 8.972], [2.93, 8.976, 0.52], [2.34, 6.303, 8.419], [10.512, 8.926, 0.985], [1.89, 0.251, 8.719], [4.502, 4.081, 1.686], [9.701, 8.688, 7.098], [6.744, 9.756, 5.227], [6.776, 6.594, 6.946], [1.266, 5.852, 0.893], [6.025, 7.081, 2.308], [1.493, 1.555, 5.414], [8.963, 6.858, 4.326], [5.209, 1.011, 10.539], [9.72, 3.539, 3.033], [3.932, 6.874, 5.542]], "Mg": [[8.769, 6.199, 1.238], [5.31, 5.655, 9.511], [6.839, 3.363, 7.519], [9.12, 3.944, 5.797], [8.839, 1.369, 5.218], [2.065, 9.12, 6.156], [9.776, 1.543, 0.576], [7.038, 1.976, 2.84], [4.384, 2.095, 4.463], [7.798, 9.853, 2.265], [4.934, 10.079, 2.748], [2.454, 3.182, 9.637], [0.6, 5.86, 6.046], [0.878, 8.825, 3.719], [10.081, 2.624, 8.137], [4.64, 8.989, 7.861], [3.112, 7.016, 2.815], [3.903, 4.148, 6.775], [6.406, 4.311, 4.703], [7.62, 3.317, 10.572]], "O": [[1.151, 1.559, 10.224], [3.722, 0.244, 1.233], [8.513, 5.003, 10.319], [5.602, 2.853, 6.123], [7.679, 6.021, 2.93], [7.81, 5.437, 5.677], [2.789, 5.242, 2.006], [10.121, 5.186, 4.53], [7.456, 7.845, 0.915], [5.112, 0.266, 4.586], [7.831, 0.351, 3.935], [2.606, 7.964, 4.474], [2.5, 5.494, 6.311], [10.333, 5.109, 1.891], [3.223, 2.436, 6.102], [4.341, 8.291, 1.861], [5.847, 7.564, 8.759], [8.873, 9.595, 8.84], [10.176, 7.094, 0.03], [1.075, 4.894, 9.668], [8.417, 2.324, 6.954], [1.071, 10.337, 4.943], [3.119, 2.907, 0.867], [0.996, 1.67, 7.452], [6.093, 10.423, 7.129], [3.662, 4.726, 8.709], [5.471, 8.09, 6.074], [5.435, 5.685, 0.871], [2.784, 7.048, 10.209], [6.249, 0.516, 1.657], [3.247, 10.464, 7.013], [5.395, 3.279, 3.279], [10.568, 7.715, 5.412], [6.564, 10.25, 9.753], [0.483, 6.904, 7.852], [8.796, 1.973, 9.514], [8.424, 2.774, 1.652], [1.354, 10.048, 2.013], [8.469, 7.208, 8.194], [5.719, 2.94, 0.44], [6.716, 5.059, 8.311], [10.062, 4.476, 7.437], [1.538, 7.648, 1.811], [10.453, 2.533, 4.872], [4.756, 6.249, 3.662], [1.212, 9.442, 10.115], [3.184, 7.764, 7.31], [6.143, 1.895, 8.647], [5.227, 5.447, 6.138], [9.645, 8.167, 2.83], [9.173, 10.324, 0.985], [0.264, 2.209, 2.135], [3.81, 9.787, 9.521], [6.495, 8.75, 3.391], [2.623, 1.832, 3.62], [7.988, 8.01, 5.726], [0.757, 9.597, 7.547], [8.048, 3.144, 4.243], [8.607, 10.374, 6.428], [3.587, 1.693, 8.932]]}}, "run_times": ["melt and quench on the learned potential PET-MAD-S 1.6 (with VASP's single points, to correct its pressure), 6 runs (100 atoms): 4,756 to 6,563 s each on 4 vCPUs (AMD EPYC).", "r²SCAN+rVV10 relaxation in VASP, 6 runs (100 atoms): 253 to 462 s each on 16 vCPUs (AMD EPYC, Intel Xeon).", "r²SCAN response to a field in VASP, 4 runs (100 atoms): 616 to 1,814 s each on 16 vCPUs (AMD EPYC, Intel Xeon).", "r²SCAN+rVV10 force constants in VASP, 4 runs (100 atoms): 693 to 1,079 s each on 16 vCPUs (AMD EPYC).", "r²SCAN+rVV10 elastic constants in VASP, 6 runs (100 atoms): 748 to 1,089 s each on 16 vCPUs (AMD EPYC, Intel Xeon).", "HSE06 levels in VASP, 4 runs (100 atoms): 142 to 311 s each on 16 vCPUs (AMD EPYC).", "r²SCAN optical spectrum in VASP, 4 runs (100 atoms): 419 to 803 s each on 16 vCPUs (AMD EPYC, Intel Xeon)."]}